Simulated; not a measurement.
{"formula": "Zn3AsI2Cl", "space_group": "Pm", "property": "electric field gradients and quadrupole couplings", "method": {"name": "r²SCAN+rVV10", "program": "dft", "known_error": "In our tests on 74 crystals, 83 quadrupole couplings of various elements lay typically 10% from the measured ones, and within 25% four times in five, though small ones can be far off."}, "notes": ["The gradients are for atoms at rest. Vzz is the tensor's principal value of largest size. A coupling is the size of eQVzz/h, for the isotope's tabulated quadrupole moment Q (Stone, IAEA, INDC(NDS)-0833, 2021). A site's number counts its element's sites in the structure's order.", "Spin–orbit coupling is left out, which can move the gradients at and beside I. In our tests it moved some heavy elements' by next to nothing, and Bi's in Bi₂Se₃ by over half.", "The remaining notes are on the crystal's structure and ground state.", "The gap in r²SCAN+rVV10 is typically 20 to 30% too narrow, by our tests."], "caution": "Some of these results are doubtful; see the notes after them.", "structure": {"cell": {"a": 6.919, "b": 4.128, "c": 6.903, "beta": 89.83}, "sites": [["Zn", "1a", 0, 0, 0], ["Zn", "1a", 0.2763, 0, 0.5237], ["Zn", "1b", 0.4544, 0.5, 0.9561], ["As", "1a", 0.314, 0, 0.8635], ["I", "1a", 0.9335, 0, 0.3729], ["I", "1b", 0.4667, 0.5, 0.3601], ["Cl", "1b", 0.8115, 0.5, 0.903]], "relaxed_in": "r²SCAN+rVV10", "starting_structure": "a calculated one, made by putting other elements into a structure from the Materials Project or the Crystallography Open Database and relaxing it with the learned potential PET-OMat"}, "values": {"sites": {"Zn1": {"Vzz_1e21_V_per_m2": -8.31, "asymmetry": 0.11, "isotope": "67Zn", "quadrupole_coupling_size_MHz": 24.5, "highest_NQR_line_MHz": 7.34}, "Zn2": {"Vzz_1e21_V_per_m2": -7.02, "asymmetry": 0.31, "isotope": "67Zn", "quadrupole_coupling_size_MHz": 20.7, "highest_NQR_line_MHz": 6.1}, "Zn3": {"Vzz_1e21_V_per_m2": -10.9, "asymmetry": 0.44, "isotope": "67Zn", "quadrupole_coupling_size_MHz": 32.2, "highest_NQR_line_MHz": 9.32}, "As": {"Vzz_1e21_V_per_m2": -3.67, "asymmetry": 0.95, "isotope": "75As", "quadrupole_coupling_size_MHz": 27.6, "highest_NQR_line_MHz": 15.8}, "I1": {"Vzz_1e21_V_per_m2": -40.9, "asymmetry": 0.65, "isotope": "127I", "quadrupole_coupling_size_MHz": 681, "highest_NQR_line_MHz": 191}, "I2": {"Vzz_1e21_V_per_m2": -28.5, "asymmetry": 0.06, "isotope": "127I", "quadrupole_coupling_size_MHz": 473, "highest_NQR_line_MHz": 142}, "Cl": {"Vzz_1e21_V_per_m2": -10.6, "asymmetry": 0.11, "Vzz_axis": "at 77° to its shortest bond (to Zn)", "isotope": "35Cl", "quadrupole_coupling_size_MHz": 21.0, "highest_NQR_line_MHz": 10.5}}}, "ground_state": {"method": "r²SCAN+rVV10", "program": "dft", "energy_above_hull_meV_per_atom": 29, "magnetic_order": "none"}, "notes_on_the_results": {"notes": ["By Löwdin's projections, Cl's p orbital along the axis of Vzz holds 1.97 electrons, and the two across it 1.86 each on average. These counts move charge from anions to cations, so they compare only between sites with like neighbours, and to about 0.03 electron. In our tests an imbalance of under 0.2 electron followed the gradient poorly.", "Where the asymmetry is near 1, Vzz's sign and axis say little."]}, "run_times": {"this_property": ["r²SCAN+rVV10 single point with electric field gradients (7 atoms, 192 k-points): 49 s on 4 vCPUs (Intel Xeon).", "r²SCAN+rVV10 single point (7 atoms, 192 k-points): 62 s on 4 vCPUs (Intel Xeon).", "Together these used 7.4 vCPU-minutes."]}}